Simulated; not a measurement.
{"formula": "Y4Ni13C4", "space_group": "Cmmm", "property": "magnetic moments under pressure", "method": {"name": "r²SCAN, from cells of slightly less and more volume with the shape and atoms relaxed, at 0 K", "program": "dft", "known_error": "In our tests of r²SCAN on three strongly magnetic metals, the net moment's fall with pressure was within 12% of the measured one in two of them, but three times too small in YFe₂, and in 29 crystals whose d ln m/d ln V was 1 or more, another meta-GGA found no magnetic order in half, and typically differed by a factor of two in the rest."}, "caution": "The crystal's structure or ground state is in some doubt; see the notes after the results.", "values": {"log_moment_slope_with_log_volume": 6.38, "hydrostatic_bulk_modulus_GPa": 170}, "structure": {"cell": {"a": 11.656, "b": 11.897, "c": 3.841}, "sites": [["Y", "4g", 0.1521, 0, 0], ["Y", "4i", 0, 0.3115, 0], ["Ni", "2c", 0.5, 0, 0.5], ["Ni", "4e", 0.25, 0.25, 0], ["Ni", "4g", 0.3774, 0, 0], ["Ni", "8q", 0.108, 0.1769, 0.5], ["Ni", "8q", 0.1819, 0.3917, 0.5], ["C", "4f", 0.25, 0.25, 0.5], ["C", "4j", 0, 0.0572, 0.5]], "relaxed_in": "r²SCAN", "starting_structure": "a calculated one from the Materials Project"}, "ground_state": {"method": "r²SCAN", "program": "dft", "energy_above_hull_meV_per_atom": 8, "magnetic_order": "antiferromagnetic", "kind_of_order_is_decided_in_this_method": false}, "notes_on_the_results": {"notes": ["With 2% less and more volume (steps of 0.02 in ln V), and the shape and atoms relaxed, in the same magnetic order, the pressure changes by +3.55 and −3.24 GPa, which is a bulk modulus of 170 GPa. Each 1% of volume changes a by 0.31%, b by 0.32% and c by 0.36%.", "The integral of the spin density's size, which is 0.08 μB per atom, changes by −13.24% when squeezed and by +12.27% when stretched, so d ln m/d ln V is 6.38.", "The remaining notes are on the crystal's structure and ground state.", "The magnetic order is undecided, since the lowest states are too close to rank with confidence. Only some starts reach its moments, and DFT often gives such a metal moments that the real one lacks, so this one's may not be real."]}, "run_times": {"this_property": ["r²SCAN relaxation in a fixed cell, 6 runs (42 atoms, 162 k-points, spin-polarised): from 2.2 min (3 steps) to 4.9 min (5 steps) on 16 vCPUs (AMD EPYC), summing to 22 min."]}}